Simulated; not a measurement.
{"formula": "K2RuF8", "space_group": "C2/m", "property": "band gap", "method": {"name": "HSE06, without phonons or spin–orbit coupling", "program": "dft", "known_error": "In our one test on a magnet of a 4d or 5d metal HSE06's gap was about 2 eV wider than the measured one, and in 44 magnetic insulators of 3d metals it missed by 0.7 eV on average."}, "notes": ["Whether the gap is direct is judged in the zone of the magnetic cell, which is twice as large as the crystal's primitive cell and folds its bands.", "Excitations within a partly filled d shell can absorb light far below this gap.", "The remaining notes are on the crystal's structure and ground state.", "r²SCAN can choose the wrong magnetic order, or give one to a crystal that really has none."], "caution": "The crystal's structure or ground state is in some doubt; see the notes after the results.", "values": {"band_gap_eV": 3.55, "gap_type": "indirect, but nearly direct", "least_direct_gap_eV": 3.56}, "structure": {"cell": {"a": 10.968, "b": 7.963, "c": 4.898, "beta": 113.78}, "sites": [["K", "4i", 0.3297, 0, 0.6931], ["Ru", "2a", 0, 0, 0], ["F", "4i", 0.1063, 0, 0.7855], ["F", "4i", 0.4301, 0, 0.2941], ["F", "8j", 0.1112, 0.165, 0.2495]], "relaxed_in": "r²SCAN", "starting_structure": "a calculated one from the Alexandria database"}, "ground_state": {"method": "r²SCAN", "program": "dft", "energy_above_hull_meV_per_atom": 31, "band_gap_eV": 2.06, "magnetic_order": "antiferromagnetic"}, "notes_on_the_results": {"notes": ["The remaining notes are on the crystal's structure and ground state.", "The ground state leaves out spin–orbit coupling, which is strong on Ru, and can change or remove the moments, and with them the order and any gap."]}, "run_times": {"this_property": ["HSE06 single point with band energies (22 atoms, 3×3×3 k-mesh, bands at 9 k-points, spin-polarised): 80 s on 16 vCPUs (Intel Xeon)."]}}